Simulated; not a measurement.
{"formula": "BaHgS2", "space_group": "Pmc2_1", "property": "relaxed structure and ground state", "method": {"name": "optB88-vdW", "program": "VASP 6.6.1", "in_general": "The crystal is relaxed with density functional theory in VASP, a plane-wave PAW code, using optB88-vdW, a nonlocal van der Waals functional, with spin. DFT starts from a learned potential's guess (PET-MAD or PET-OMat) where that lies near the starting structure, and from the starting structure too where the guess goes far. A few collinear magnetic orders are tried wherever a moment survives, and the relaxation keeps the starting symmetry unless such an order lowers it. All this is at 0 K, for perfectly ordered crystals, without zero-point energy, spin–orbit coupling or a Hubbard U. VASP gives the energies, forces and stresses, and our own optimiser moves the atoms and the cell, with the stress corrected for the finite cutoff."}, "structure": {"cell": {"a": 4.235, "b": 14.468, "c": 7.373}, "sites": [["Ba", "2a", 0, 0.1018, 0], ["Ba", "2a", 0, 0.3911, 0.3249], ["Hg", "2b", 0.5, 0.1432, 0.5021], ["Hg", "2b", 0.5, 0.3527, 0.8425], ["S", "2a", 0, 0.2257, 0.6202], ["S", "2b", 0.5, 0.0155, 0.274], ["S", "2b", 0.5, 0.2614, 0.1117], ["S", "2b", 0.5, 0.47, 0.6153]], "relaxed_in": "optB88-vdW", "starting_structure": "a measured one from the Crystallography Open Database", "before_relaxation": {"space_group": "Pmc2_1", "cell": {"a": 4.217, "b": 14.409, "c": 7.335}, "sites": [["Ba", "2a", 0, 0.102, 0], ["Ba", "2a", 0, 0.391, 0.3233], ["Hg", "2b", 0.5, 0.1409, 0.5019], ["Hg", "2b", 0.5, 0.351, 0.8359], ["S", "2a", 0, 0.222, 0.6129], ["S", "2b", 0.5, 0.0164, 0.2757], ["S", "2b", 0.5, 0.2628, 0.1047], ["S", "2b", 0.5, 0.4682, 0.6138]]}}, "values": {"volume_Å3_per_atom": 28.23, "density_g_per_cm3": 5.91, "formation_energy_eV_per_atom": -1.293, "band_gap_eV": 1.12, "least_direct_gap_eV": 1.17, "magnetic_order": "none"}, "measured": ["Measured at an unlisted temperature: a = 4.217 Å, b = 14.409 Å and c = 7.335 Å (Wu et al., Inorganic Chemistry, 2015; COD 4342638). The relaxed volume is 1.4% larger. In the measured cell, the relaxed fractional coordinates put every atom within 0.07 Å of its measured place."], "notes_on_the_results": {"notes": ["Relaxed BaHgS₂: space group Pmc2_1, 16 atoms in the primitive cell, 28.23 Å³ per atom, 5.91 g/cm³", "Neighbours: Ba1 has 7 S (4 at 3.18, 2 at 3.24 and 1 at 3.32 Å). Ba2 has 7 S (2 at 3.22, 3 at 3.24 and 2 at 3.30 Å). Hg1 has 4 S (1 at 2.50, 2 at 2.58 and 1 at 3.05 Å) [HgS₄, with angles of 83, 97, 110 and 125°; 1 more S at 3.35 Å]. Hg2 has 5 S (2 at 2.38, 2 at 3.25 and 1 at 3.26 Å, the nearest two 168° apart). S1 has 4 Hg (2 at 2.58 and 2 at 3.25 Å, the nearest two 110° apart) and 2 Ba at 3.24 and 3.32 Å. S2 and S4 have 2 Hg (1 at 2.38 to 2.50 and 1 at 3.05 to 3.26 Å) and 4 Ba at 3.18 to 3.30 Å. S3 has 1 Hg at 2.38 Å and 4 Ba at 3.24 Å. The shortest Hg–Hg distance is 3.94 Å.", "Formation energy: −1.293 eV per atom, from bcc Ba (space group Im-3m), β-Hg (space group I4/mmm; optB88-vdW puts this form 26 meV per atom lower than α-Hg) and orthorhombic S₈ (space group Fddd).", "Magnetism: no moments survive from a start with parallel spins.", "Band gap (optB88-vdW): 1.12 eV, indirect, from a point near k = (0.05, 0, 0) to the zone-boundary point k = (0, 0.5, 0). At their nearest, the two edges' k-points lie 0.23 Å⁻¹ apart. The least direct gap is 1.17 eV, at the zone-boundary point k = (0, 0.5, 0). Here k is in the reciprocal axes of the conventional cell."]}, "run_times": {"this_calculation": ["VASP, optB88-vdW single point, 2 runs (16 atoms): 63 s (12 k-points, spin-polarised, light settings) and 1.8 min (40 k-points) on 32 vCPUs (AMD EPYC).", "The learned potential PET-OMat, finite-difference Hessian to precondition DFT's relaxation (16 atoms): 7 s on 4 vCPUs (AMD EPYC).", "VASP, optB88-vdW relaxation (16 atoms, 12 k-points, 4 steps): 1.9 min on 32 vCPUs (AMD EPYC).", "VASP, optB88-vdW single point with band energies (16 atoms, 24 k-points, bands at 59 k-points): 3.7 min on 32 vCPUs (Intel Xeon).", "Together these used 4.5 vCPU-hours."]}}